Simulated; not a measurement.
{"subject": "Diffusion of one In adatom on Rh(111)", "series": ["Adatoms on Rh(111), in which the adatom changes", "In adatoms on metals' close-packed faces, in which the substrate's metal changes"], "substrate": "The cell has Rh₆₄ and one adatom, in 10.69 × 10.69 Å at 60°, and is 22.1 Å high. It was cut from the fcc crystal (a = 3.780 Å in PBEsol), with close-packed rows along x, and its lowest 32 atoms are held. The clean slab was relaxed in each semilocal method, also from one random shake, which found nothing lower by over 0.02 eV. No other reconstruction was tried, whatever the real face does.", "method": {"PBEsol": "Plane-wave PAW in the DFT code, with a cutoff of 420 eV (the middle of a smooth one), 3 × 3 k-points centred on Γ, Gaussian smearing of 0.15 eV extrapolated to zero, and a dipole correction. Sites and saddles were run without spin, unless a test of each found a lower magnetic state. Each site and saddle is converged to 0.03 eV/Å on DFT's own forces, and each saddle's DFT curvature along its path is negative or nearly zero, unless a doubt says otherwise. Forces had an SCF tolerance of 1e-6 eV an atom, which is looser than the default. Each energy had the default, and the program's search for lower electronic states. In a magnetic slab that search keeps the order of the slab's moments.", "r²SCAN+rVV10": "Converged in the same way at its own lattice constant (+0.2%), with a cutoff of 450 eV. Its points began at PBEsol's, and it had no search of its own for other sites or paths.", "RPBE": "Converged in the same way at its own lattice constant (+1.9%), with a cutoff of 420 eV. Its points began at PBEsol's, and it had no search of its own for other sites or paths.", "search": "The learned potential PET-MAD-S v1.6.0, corrected to this case's 9 PBEsol points, proposed the structures. From 6 unlike places it found 2 sites and traced 1 path between sites, and 4 exchanges with one surface atom, of which DFT followed the lowest if it came within about 0.6 eV of the hops. Every energy here is DFT's, but which sites a saddle joins, and the stability of each point in other directions, rest on that corrected potential. An exchange that DFT didn't follow can still end far below the adatom's lowest site.", "left_out": "The energies have no zero-point or thermal part, and no spin–orbit coupling. The cell is neutral, and the surface has no defects but those named."}, "known_errors": ["Against 87 measured barriers on flat faces, mostly of metals, r²SCAN+rVV10's median error is 26% (0.08 eV), more often too high than too low, which misses our mark of 20%. Between cases that share an adatom or a substrate and differ by over 0.1 eV, it has the right order in 169 of 186 pairs, with a mean error of 47% of the mean difference. The measurements have errors too, and those of different laboratories sometimes differ severalfold. On the 67 that all three have, the median errors are 25% in r²SCAN+rVV10, 26% in PBEsol and 19% in RPBE.", "Against 26 measured adsorption energies of metal atoms, nearly all on metals, r²SCAN+rVV10's median error is 26% (0.53 eV; always guessing the measured median gives 15%), and it binds too strongly in 21. That misses our mark of 10%.", "A harder search from other starts, begun on another potential, was made for 24 random cases of this sort. It changed none of 31 barriers by over 0.03 eV, and 2 more had a value in only one of the searches. Rearranged structures are only met by chance, and it met one over 0.1 eV below the usual search's lowest in 1 of those cases. In one its lowest site was 1.6 eV (20%) higher.", "In 15 random cases on flat metals, two more layers with a finer k-mesh and more vacuum changed barriers by a mean of 0.01 eV (2% of their mean size) and at most 0.03 eV, and adsorption energies by a mean of 0.04 eV (1% or less of their mean size) and at most 0.14 eV. In 1 case the larger cell gave no barrier. In one more the two cells' lowest sites were unlike structures, 2.8 eV apart.", "In 11 random cases on flat metals, a wider cell changed barriers by a mean of 0.01 eV (3% of their mean size) and at most 0.07 eV, and adsorption energies by a mean of 0.04 eV (1% of their mean size) and at most 0.11 eV. In one more the two cells' lowest sites were unlike structures, 1.1 eV apart."], "meanings": "An adsorption energy is from the clean slab and the free atom, and is negative where the atom binds. A barrier for hopping is the highest saddle on the lowest route that was found from the adatom's lowest site to a copy of it, less that site's energy. A structure counts as rearranged, and not as a site, if an atom of the slab has left its place, or if the adatom lies over 2 Å below where it would touch the slab from above (by covalent radii).", "doubts": ["Some of these results are doubtful; see the notes after them."], "energies_eV": {"barrier for hopping, in the easiest direction": {"PBEsol": 0.081, "r²SCAN+rVV10": 0.082, "RPBE": 0.052}, "adsorption energy": {"PBEsol": -3.703, "r²SCAN+rVV10": -3.727, "RPBE": -2.873}}, "agreement_between_methods": ["The barrier for hopping spans 0.030 eV among these 3 methods, or 42% of their mean size.", "The adsorption energy spans 0.854 eV among these 3 methods, or 25% of their mean size.", "They agree on the sign of each energy that more than one of them gives."], "rates_per_second": {"about": "At 25, 100, 250 and 400 °C, for crossing one copy of that saddle from the site that its barrier counts from, by transition-state theory with no tunnelling or recrossing. Every method takes PBEsol's prefactors, which treat the adatom alone, on a held slab, as a quantum harmonic oscillator. The prefactors haven't been checked against measurements, and an error of 0.1 eV in a barrier changes a rate 49-fold at 25 °C and 5.6-fold at 400 °C.", "hopping, in the easiest direction": {"prefactor": "1.3e12, 1.3e12, 1.3e12, 1.3e12 (from vibrations of 1.6, 1.6 and 3.8 THz at the site, and 2.1 and 3.7 THz across the saddle)", "note": "The barrier is under 3 kT from 25 °C in RPBE, and from 100 °C in PBEsol and r²SCAN+rVV10. The motion is then no longer by separate hops, and the rate is only a scale.", "PBEsol": "5.4e10, 1.0e11, 2.1e11, 3.1e11", "r²SCAN+rVV10": "5.2e10, 9.9e10, 2.1e11, 3.1e11", "RPBE": "1.7e11, 2.5e11, 4.0e11, 5.2e11", "fastest_over_slowest": "3.2, 2.5, 1.9, 1.7"}}, "routes_in_PBEsol": {"barrier for hopping, in the easiest direction": "Routes of this height span the whole plane. On the corrected potential one of them has 2 moves, of 1.5 and 1.5 Å, and advances by (2.7, 0.0) Å."}, "sites_and_saddles_in_PBEsol": {"lowest site": {"place": "an hcp hollow (above an atom of the second layer)", "nearest_neighbours_A": "3 Rh at 2.70", "height_over_the_clean_slab's_outermost_atom_A": 2.2, "most_displaced_atom_of_the_slab": "Rh, by 0.06 Å", "adatom's_Bader_charge_e": 0.48, "adatom's_Hirshfeld_moment_muB": 0.0, "change_in_the_work_function_eV": -0.48, "atoms_around_the_adatom_A": "In 0.00 0.00 0.00; Rh -1.38 0.80 -2.17; Rh 0.00 -1.60 -2.17; Rh 1.38 0.80 -2.17; Rh 2.68 -1.55 -2.19; Rh -2.68 -1.55 -2.19; Rh 0.00 3.09 -2.19"}, "saddle of the hop": {"energy_over_the_lowest_site_eV": 0.081, "place": "a bridge", "nearest_neighbours_A": "2 Rh at 2.64", "height_over_the_clean_slab's_outermost_atom_A": 2.26, "most_displaced_atom_of_the_slab": "Rh, by 0.05 Å", "adatom's_Bader_charge_e": 0.48, "adatom's_Hirshfeld_moment_muB": 0.0, "change_in_the_work_function_eV": -0.49, "adatom's_rough_share_of_the_motion_along_the_path": 0.99, "atoms_around_the_adatom_A": "In 0.00 0.00 0.00; Rh 0.66 1.22 -2.25; Rh -0.72 -1.19 -2.25; Rh 1.97 -1.14 -2.22; Rh -2.05 1.18 -2.23; Rh 3.32 1.18 -2.25; Rh 0.64 -3.46 -2.25; Rh -0.71 3.50 -2.25; Rh -3.39 -1.14 -2.26"}, "other site 1": {"energy_over_the_lowest_site_eV": 0.018, "place": "an fcc hollow (above no atom of the second layer)", "nearest_neighbours_A": "3 Rh at 2.70", "height_over_the_clean_slab's_outermost_atom_A": 2.23, "most_displaced_atom_of_the_slab": "Rh, by 0.04 Å", "adatom's_Bader_charge_e": 0.48, "adatom's_Hirshfeld_moment_muB": 0.0, "change_in_the_work_function_eV": -0.48, "atoms_around_the_adatom_A": "In 0.00 0.00 0.00; Rh 0.00 1.57 -2.20; Rh 1.36 -0.79 -2.20; Rh -1.36 -0.79 -2.20; Rh -2.68 1.55 -2.22; Rh 0.00 -3.10 -2.22; Rh 2.68 1.55 -2.22"}}, "clean_surface": {"work_function_eV": {"PBEsol": 5.29, "r²SCAN+rVV10": 5.21, "RPBE": 4.95}, "top_layer's_d_band_centre_from_the_Fermi_level_eV": {"PBEsol": {"Rh": -1.87}}, "largest_Hirshfeld_moment_of_an_atom_muB": {"PBEsol": 0.0, "r²SCAN+rVV10": 0.5, "RPBE": 0.0}}, "free_atom": {"moment_muB": {"PBEsol": 1.0, "r²SCAN+rVV10": 1.0, "RPBE": 1.0}}, "notes_on_the_results": {"doubts": ["The clean slab is magnetic in r²SCAN+rVV10 (up to 0.50 μB on an atom), but not in PBEsol and RPBE. That magnetism may be an error of the functional, which its values then carry."]}, "run_times": ["r²SCAN+rVV10 relaxation of a bulk metal in the DFT code (1 atoms): 9 s on 8 vCPUs (AMD EPYC).", "r²SCAN+rVV10 relaxation of a clean slab (64 atoms): 1,197 s on 16 vCPUs (AMD EPYC).", "PBEsol relaxation of a bulk metal in the DFT code (1 atoms): 8 s on 8 vCPUs (AMD EPYC).", "PBEsol relaxation of a clean slab, 2 runs (64 atoms): 31 to 162 s each on 16 vCPUs (AMD EPYC).", "search for sites and paths on the learned potential PET-MAD-S v1.6.0 (65 atoms): 148 s on 8 vCPUs (Intel Xeon).", "PBEsol single points that steer the search in the DFT code, 2 runs (65 atoms): 13 to 19 s each on one H100.", "search for sites and paths on the learned potential PET-MAD-S v1.6.0, corrected to the DFT points so far, 2 runs (65 atoms): 160 to 189 s each on 8 vCPUs (AMD EPYC, Intel Xeon).", "PBEsol points that settle a minimum, and its search for lower states, in the DFT code, 2 runs (65 atoms): 28 to 30 s each on one H100.", "PBEsol points that settle a saddle, and its search for lower states, in the DFT code (65 atoms): 36 s on one H100.", "PBEsol single point of a clean slab, with the search for lower states, in the DFT code (64 atoms): 168 s on 16 vCPUs (AMD EPYC).", "PBEsol states of a free atom in the DFT code (1 atoms): 49 s on 8 vCPUs (AMD EPYC).", "PBEsol single points for the adatom's vibrations in the DFT code, 2 runs (65 atoms): 18 to 20 s each on one H100.", "r²SCAN+rVV10 single point of a clean slab, with the search for lower states, in the DFT code (64 atoms): 282 s on 16 vCPUs (AMD EPYC).", "r²SCAN+rVV10 states of a free atom in the DFT code (1 atoms): 169 s on 8 vCPUs (AMD EPYC).", "r²SCAN+rVV10 points that settle a minimum, and its search for lower states, in the DFT code, 2 runs (65 atoms): 34 to 50 s each on one H100.", "r²SCAN+rVV10 points that settle a saddle, and its search for lower states, in the DFT code (65 atoms): 38 s on one H100.", "RPBE relaxation of a bulk metal in the DFT code (1 atoms): 8 s on 8 vCPUs (AMD EPYC).", "RPBE relaxation of a clean slab, 2 runs (64 atoms): 42 to 255 s each on 16 vCPUs (AMD EPYC).", "RPBE single point of a clean slab, with the search for lower states, in the DFT code (64 atoms): 211 s on 16 vCPUs (AMD EPYC).", "RPBE states of a free atom in the DFT code (1 atoms): 86 s on 8 vCPUs (AMD EPYC).", "RPBE points that settle a minimum, and its search for lower states, in the DFT code, 2 runs (65 atoms): 30 to 34 s each on one H100.", "RPBE points that settle a saddle, and its search for lower states, in the DFT code (65 atoms): 37 s on one H100."]}